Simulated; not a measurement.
{"step": "Si2H6* + F* → SiH3SiH2* + HF*", "face": "Ru(0001)", "about": "Part of a network of reactions for the thermal atomic layer deposition of Ru on itself. The slab was cut from the crystal at rev-vdW-DF2's lattice (a = 2.711, c = 4.276 Å), and is 6.4 Å thick, with its lowest 50% of atoms held. In rev-vdW-DF2's tests of this slab with Cl, CO and an adatom, a finer k-mesh than the energies' moved an energy of adsorption by up to 0.01 eV (0.5%), a wider cell (where the site was the same) by 0.01 eV (0.6%), and more held layers by 0.07 eV (3.3%), where the percentages are of those energies' mean size.", "method": "Plane-wave PAW DFT in our DFT code. rev-vdW-DF2 made the structures and vibrations, from starts that learned potentials proposed, and r²SCAN+rVV10, optB88-vdW and RPBE are single points on those structures. optB88-vdW is close kin to rev-vdW-DF2, so their agreement shows little. RPBE has no dispersion, so it binds large fragments too weakly, to the slab and to each other. A star marks what is adsorbed. Energies are electronic, with no zero-point energy unless they say so. PET-MAD ran with D3 dispersion. The slab is Ru64, with its lowest 32 atoms held, in a cell of 1.02 nm² by 25 Å, with a dipole correction. Its k-mesh is 2×2 shifted for structures and 3×3 shifted for energies, which are extrapolated from a Gaussian smearing of 0.2 eV. Each energy had a search for lower electronic states. rev-vdW-DF2's also tested for a magnet, and the other methods have spin only where it found one. In a bond or a structure the slab's atoms are marked (s) and the layer's (l), and z is from the slab's highest atom under the layer alone. Atoms count as bonded within 1.22 times the sum of their covalent radii plus 0.1 Å, and hollows of different stacking aren't told apart. Wavenumbers are with the slab held still, so by the reduced mass the stretch of a bond to one of its atoms is too low, by up to about half where that atom is much the lighter. The layer is held still too, so the stretch of a heavy atom's bond to one of its light atoms can be several times too low. The layer's copies are spectators, and whatever the equation names is added to them. Every structure has that same count, which stay whole on the slab but are arranged anew, and its energy is taken against the layer alone, as its own search arranged it, which needn't be the lowest way. What is added can squeeze the spectators into the rest of a small cell, which can cost more than on a wide face at this coverage. Only a metal atom that is added, bare or in a complex, may bond to spectators, and not if one of its ligands is their like. Any other bond to one counts as another species, and so as another step. Whether such a layer would form, or last at a process's temperature, isn't tested here. Each reactant and product is at its lowest found, in a cell of its own with the whole layer. But Si2H6* was sought by landing the free molecule, so a lower form may lie behind a barrier. A path may pass through such a form, and the values still count from the given one.", "the_layer_alone_in_rev-vdW-DF2": {"copies_by_their_bonds": {"F to 3 Ru": 8, "F to 1 Ru": 4}}, "search": "The learned potential PET-MAD began 36 scans and 80 guesses with the bonds half made, tried tops in 48 further arrangements of the spectators, and refined the lowest. DFT tried 3 of its lowest paths, and a lower one may exist. Moves between sites, of the spectators too, are taken to be faster than the step.", "known_errors": ["Against 15 barriers of small molecules on Ru, Rh, Ir and NiAl, derived from measurements (three are those of functionals that match molecular beams, one of them RPBE), the mean absolute error was 0.41 eV (46% of the mean size) in rev-vdW-DF2, 0.50 (55%) in r²SCAN+rVV10, 0.35 (39%) in optB88-vdW and 0.16 (18%) in RPBE. On average rev-vdW-DF2 put the 7 from the gas 0.56 eV (77%) too low, the 5 splittings on the surface 0.29 eV (31%) too low and the 3 recombinations 0.28 eV (22%) too high. In rev-vdW-DF2, 29 differences between them of over 0.2 eV (0.87 on average) were 58% off, and 86% had the right sign. So rev-vdW-DF2 missed our pass mark (0.2 eV and 25%, with differences under 50% off and 85% right in sign). RPBE met it. Trends between faces are barely tested. No measured case had a halogen, a precursor or a large ligand, or was on Mo or a silicide.", "That check is of clean faces. Among spectators only two values were checked, water's binding among O on Ru and CO's barrier to burning among O on Rh (with 0.44 of a layer, against the measured 0.5), and the mean absolute error was 0.18 eV (20% of the mean size) in rev-vdW-DF2, 0.33 (37%) in r²SCAN+rVV10, 0.18 (21%) in optB88-vdW and 0.27 (30%) in RPBE. These are too few for a pass.", "A lower arrangement may exist. A fragment that is no step's reactant has seldom had such a start.", "Of 161 random states and tops on covered faces, a search twice as long from another seed found one lower by over 0.1 eV for 29 (18%), by 1.12 eV at most, and only a higher one for 25. It found one for 1 of the 2 that had none.", "In 14 random cases with no spin in the narrower cells, VASP's r²SCAN+rVV10 gave the saddles' heights over their two ends within 0.008 eV of this program's on average (1.0% of their mean size), and 0.04 eV at worst."], "outcome": "On the lowest proposed path DFT couldn't converge this step's saddle, so the barrier is only an estimate, which may be too high or too low. The top is no stationary point: DFT relaxed it with its reacting coordinates held where PET-MAD's path was highest, and with springs on any other bond within the adsorbate that was about to part. Its distances from the slab were held too, as a first relaxation slid away from that point or was otherwise unsound. ", "reaction_energy_eV": {"covered": {"rev-vdW-DF2": -1.14, "r²SCAN+rVV10": -1.71, "optB88-vdW": -1.21, "RPBE": -1.22, "range": "0.57 eV, 43% of their mean size (0.57 eV without RPBE)", "signs": "agree"}}, "in_rev-vdW-DF2": {"apart": {"Si2H6*": "Si to 3 Ru; H to 1 Ru (×3)", "F*": "F to 3 Ru", "HF*": "F to 1 Ru", "SiH3SiH2*": "Si to 3 Ru; H to 1 Ru (×2)"}, "at_the_top": {"bonds_to_the_slab_Å": {"Si1–Ru(s)": [2.4, 2.49, 2.63], "H2–Ru(s)": [1.87], "H3–Ru(s)": [1.73], "H4–Ru(s)": [1.75], "F9–Ru(s)": [2.01]}, "own_bonds_Å": {"Si1–H2": 1.62, "Si1–H3": 1.67, "Si1–Si5": 2.34, "Si5–H6": 1.48, "Si5–H7": 1.48, "Si5–H8": 1.49}, "bader_charge_e": 0.24, "bader_charges_e": {"Si1": 0.97, "H2": -0.47, "H3": -0.38, "H4": 0.11, "Si5": 2.4, "H6": -0.59, "H7": -0.6, "H8": -0.63, "F9": -0.58}, "work_function_eV": {"the_layer_alone": 7.5, "with_it": 6.64}, "wavenumbers_cm-1": "514i 63 69 152 187 197 207 235 264 467 500 510 521 558 688 727 806 893 916 1074 1089 1228 1539 1559 2167 2203 2228", "to_the_nearest_spectators_Å": ["H3–F(l) 2.25", "H2–F(l) 2.33", "H4–F(l) 2.38"]}}, "notes": ["HF* is bound differently on the clean face (no bond to the slab), so the two faces' values are of unlike states."], "doubts": ["Some of these results are doubtful; see the notes after them."], "notes_on_the_results": {"doubts": ["On PET-MAD 7 of 56 starts of Si2H6* broke up, so it may split where it reaches the slab, as most of those starts put it in a ready hole in the layer. Its state is only the lowest that stayed whole.", "In rev-vdW-DF2 1 of 6 starts of HF* didn't stay as they were. The lowest of those bonded to a spectator, or changed or pushed off one, 0.31 eV above the given state.", "In rev-vdW-DF2 2 of 4 starts of SiH3SiH2* didn't stay as they were. The lowest of those became SiH3SiH* + H*, 0.84 eV below the given state, which may be short-lived.", "In rev-vdW-DF2 1 of 2 starts of SiH3SiH2* on the clean face didn't stay as they were. The lowest of those became SiH2SiH2* + H*, 0.40 eV below the given state, which may be short-lived."]}, "run_times": ["a search for a fragment's layers with the learned potential PET-MAD (88 atoms): 1,569 s on 16 vCPUs (AMD EPYC).", "anneals by molecular dynamics, and relaxations with a learned potential, and not DFT (76 atoms): 120 s on one shared H100.", "relaxations with a learned potential, and not DFT (76 atoms): 2 s on one shared H100.", "rev-vdW-DF2 relaxation of a slab in our DFT code, 4 runs (76 atoms): 44 to 110 s each on 16 vCPUs (AMD EPYC).", "rev-vdW-DF2 single point on a slab in our DFT code, with a search for lower electronic states, 4 runs (76 to 85 atoms): 115 to 799 s each on 16 vCPUs (AMD EPYC, Intel Xeon).", "a search for a fragment's poses with the learned potential PET-MAD (72 atoms): 152 s on 16 vCPUs (AMD EPYC).", "a search for a fragment's poses among spectators with the learned potential PET-MAD (84 atoms): 467 s on 16 vCPUs (Intel Xeon).", "a search for a step's saddles with the learned potential PET-MAD (85 atoms): 3,825 s on 16 vCPUs (Intel Xeon).", "rev-vdW-DF2 search for a saddle and its ends in our DFT code, with the learned potential PET-MAD choosing the steps, 2 runs (85 atoms): 4,627 to 6,990 s each on 16 vCPUs (Intel Xeon).", "r²SCAN+rVV10 single point on a slab in our DFT code, with a search for lower electronic states, 2 runs (76 to 85 atoms): 130 to 155 s each on 16 vCPUs (AMD EPYC).", "optB88-vdW single point on a slab in our DFT code, with a search for lower electronic states, 2 runs (76 to 85 atoms): 122 to 162 s each on 16 vCPUs (Intel Xeon).", "RPBE single point on a slab in our DFT code, with a search for lower electronic states, 2 runs (76 to 85 atoms): 51 to 59 s each on 16 vCPUs (AMD EPYC).", "rev-vdW-DF2 relaxation of a held top in our DFT code, with the learned potential PET-MAD choosing the steps (85 atoms): 178 s on 16 vCPUs (AMD EPYC).", "rev-vdW-DF2 force constants of an adsorbate by finite differences in our DFT code, 2 runs (85 atoms): 577 to 587 s each on 16 vCPUs (Intel Xeon)."]}